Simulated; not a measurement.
{"formula": "NaCdAs", "space_group": "Pnma", "property": "point defect", "of": {"defect": "C on As's site"}, "method": {"name": "r²SCAN supercell at one k-point, searched from several starting structures in PBEsol, corrected for its size, and set against HSE06's band edges", "program": "VASP 6.6.1, with our DFT code for the band edges and the permittivity, and pydefect 0.10.1 for the correction", "known_error": "Twenty-four acceptors' levels were 0.26 eV from measured ones on average, and mostly too deep; formation energies were 0.5 eV off for Schottky and Frenkel pairs, nearly all in halides, and a like calculation of neutral oxygen vacancies was 0.8 eV off; those tests had no host whose gap r²SCAN closes."}, "notes": ["Aligned by the mean electrostatic potential, HSE06's valence-band top lies 0.16 eV below r²SCAN's, and its conduction-band bottom 0.01 eV below r²SCAN's, whose gap is 0.09 eV with the supercell's settings. Unless it is said below, a deep level stays put while those edges move, so its depth changes by that edge's shift."], "caution": "Some of these results are doubtful; see the notes after them.", "values": {"host_band_gap_eV": 0.23, "stable_charges": [0, -1], "transition_levels": [{"charges": "0/-1", "above_valence_band_eV": 0.04, "below_conduction_band_eV": 0.19, "kind": "probably a shallow acceptor"}], "formation_energy_with_fermi_level_at_valence_band_top_eV": {"0": 3.73, "-1": 3.78}, "formation_energy_with_fermi_level_in_mid_gap_eV": 3.66, "growth_for_these_energies": {"favours_the_defect": "most", "chemical_potentials_from_elements_at_0_K_eV": {"C": 0.0, "As": -1.11}, "in_equilibrium_with": ["elemental C", "solid Na₃As from the Materials Project", "solid Na₂Cd₁₁ from the Materials Project"]}, "unpaired_electrons": {"0": 1, "-1": 0}}, "structure": {"cell": {"a": 7.549, "b": 4.461, "c": 8.071}, "sites": [["Na", "4c", 0.018, 0.25, 0.1741], ["Cd", "4c", 0.1507, 0.25, 0.5749], ["As", "4c", 0.2782, 0.25, 0.8912]], "relaxed_in": "r²SCAN", "starting_structure": "a measured one from the Crystallography Open Database"}, "ground_state": {"method": "r²SCAN", "program": "our DFT code", "energy_above_hull_meV_per_atom": 0, "magnetic_order": "none"}, "notes_on_the_results": {"notes": ["Charges from +1 to −1 were calculated, in a supercell of 48 atoms whose images lie 11.1 Å apart. There, at one mean-value k-point, away from Γ, VASP relaxed ten defect structures with PBEsol, and then, with r²SCAN, the best at each charge that the defect held. A relaxation stops, often at its first step in the second functional, once it is predicted to gain under 4 meV more in the first or 8 meV in the second, and that gain is counted. One that runs out of steps may have up to 50 meV left. The size correction (after Kumagai and Oba) uses a static permittivity of 22, from our DFT code's perturbation theory with r²SCAN. That functional gives this crystal a direct gap of only 0.09 eV, so the permittivity is a rough one, from a coarse k-mesh that avoids the points of high symmetry.", "At a charge of 0 the hole has a wide orbital made of the band's own states, so that hole's energy is counted from the valence-band top, and moves with it from r²SCAN to HSE06.", "At a charge of −1, it has 4 Cd at 2.27 to 2.41 Å and 3 Na at 2.87 to 3.26 Å, where As had 4 Cd at 2.73 to 2.82 Å and 5 Na at 3.01 to 3.23 Å (of which 2 Na are now 3.43 Å away). At a charge of 0, with one unpaired electron and 33% of the atoms' spin on one C, it has 4 Cd at 2.30 to 2.48 Å and 3 Na at 2.93 to 3.25 Å, where As had 4 Cd at 2.73 to 2.82 Å and 5 Na at 3.01 to 3.23 Å (of which 2 Na are now 3.43 Å away).", "These numbers aren't settled, and are only for information. With the Fermi level at the valence-band top, the formation energy came out at 5.03 eV at a charge of +1.", "The level (0/−1) is probably shallow, since nearly all of its depth is the correction for the cell's size. Only the nearest neighbours are listed, so longer bonds may be left out.", "The remaining notes are on the crystal's structure and ground state.", "Learned potentials relaxed some other structures of this formula and put them higher, and DFT didn't calculate them, so one may still be lower.", "In r²SCAN, a gap as narrow as this crystal's is often half the real one, or less."]}, "run_times": {"this_property": ["Our DFT code, r²SCAN single point (12 atoms, 45 k-points): 13 s on 4 vCPUs (AMD EPYC).", "Our DFT code, HSE06 single point (12 atoms, 54 k-points): 41 s on 16 vCPUs (AMD EPYC).", "Our DFT code, HSE06 single point with band energies, 2 runs (12 atoms, 54 k-points, bands at 4 k-points): 80 to 98 s each on 16 vCPUs (AMD EPYC).", "Our DFT code, r²SCAN single point with band energies (12 atoms, 72 k-points, bands at 4 k-points): 19 s on 4 vCPUs (Intel Xeon).", "Our DFT code, r²SCAN DFPT permittivity and Born charges with their ground state (12 atoms, 45 k-points): 3.4 min on 16 vCPUs (AMD EPYC).", "Our DFT code, r²SCAN DFPT Γ-point phonons with their ground state (12 atoms, 45 k-points): 11 min on 16 vCPUs (AMD EPYC).", "pydefect, finite-size charge corrections, 9 runs: 2 to 4 s each on 4 vCPUs, summing to 25 s.", "Its runs, timed or not, include those on the perfect crystal, and any on an element, but not those behind its hull of competing phases."]}}